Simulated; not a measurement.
{"formula": "Cs2UCl5F", "space_group": "Cm", "property": "lattice thermal conductivity", "of": {"temperature_K": 300}, "method": {"name": "harmonic phonons by finite displacements in r²SCAN+U", "program": "Our DFT code for the forces and phonopy 4.13 for the interpolation, with our own scripts for the force constants and sums", "known_error": "In our tests of r²SCAN, 11 of 136 crystals with a measured structure had an imaginary mode, and in 7 crystals whose lowest mode was at 20i to 73i cm⁻¹, VASP's lay within 9 cm⁻¹ of it."}, "notes": ["The vibrations are calculated without spin–orbit coupling, which can shift them with such heavy atoms.", "The remaining notes are on the crystal's structure and ground state.", "The ground state's moments on uranium are the spins alone, without the orbital moments that spin–orbit coupling brings. The real moments on uranium, and their order, may be quite different, or they may vanish.", "An order of f orbitals can distort a crystal far more here than it really does.", "In our tests on UO₂, CeO₂ and CeF₃, the gap in r²SCAN+U was about 1 to 3 eV too narrow (against the measured gaps in Chen and Kaltsoyannis, J. Phys. Chem. C 126, 11426, 2022; Lukens et al., Chemical Science, 2023; and Itoh et al., Journal of Luminescence, 2009).", "With spin–orbit coupling a gap in r²SCAN+U is usually too narrow, so it needn't be nearer the real one than the gap without.", "r²SCAN+U can choose the wrong magnetic order, or give one to a crystal that really has none."], "caution": "Some of these results are doubtful; see the notes after them.", "values": {"conductivity_W_per_m_K": null}, "structure": {"cell": {"a": 12.783, "b": 7.663, "c": 7.822, "beta": 127.35}, "sites": [["Cs", "2a", 0, 0, 0], ["Cs", "2a", 0.4954, 0, 0.4543], ["U", "2a", 0.2459, 0, 0.7098], ["Cl", "2a", 0.5013, 0, 0.0041], ["Cl", "4b", 0.2253, 0.2411, 0.933], ["Cl", "4b", 0.2698, 0.2461, 0.4952], ["F", "2a", 0.0455, 0, 0.4556]], "relaxed_in": "r²SCAN+U (U = 1 eV on uranium)", "starting_structure": "a calculated one from the Alexandria database"}, "ground_state": {"method": "r²SCAN+U", "program": "our DFT code", "energy_above_hull_meV_per_atom": 23, "magnetic_order": "ferromagnetic", "kind_of_order_is_decided_in_this_method": false}, "notes_on_the_results": {"notes": ["No conductivity was calculated, since the Boltzmann equation needs every phonon to be real.", "There are imaginary modes at 3 of the 6 wavevectors that were calculated. The lowest calculated mode is 22i cm⁻¹ at Γ. It has 38% of its kinetic energy on Cl, 34% on Cs and 23% on F. F moves furthest. So the crystal would probably distort at 0 K, unless zero-point motion prevents it. Heat can make such a structure stable, which harmonic phonons can't show.", "Its d or f orbitals are ordered, and how its modes split depends on which of their states the search found.", "The remaining notes are on the crystal's structure and ground state.", "The crystal's relaxation moved far from the starting structure.", "The crystal's relaxation began in space group I4mm with 9 atoms in the primitive cell, and didn't keep that symmetry.", "The magnetic order is undecided, since the lowest states are too close to rank with confidence. The spins lie 7.5 Å or more apart and hardly couple, so they would be paramagnetic at all but the lowest temperatures."]}, "run_times": {"this_property": ["Our DFT code, r²SCAN+U single point, 135 runs (spin-polarised): from 1.8 min (9 atoms, 128 k-points) to 15 min (18 atoms, 4×4×4 k-mesh) on 16 vCPUs (Intel Xeon), summing to 12 h.", "Our DFT code, PBEsol+U single point, 5 runs (9 atoms, spin-polarised): from 10 s (16 k-points, light settings) to 2.5 min (5×5×5 k-mesh) on 4 vCPUs (Intel Xeon), summing to 4.2 min.", "Our DFT code, PBEsol+U single point (9 atoms, 3×3×3 k-mesh, spin-polarised): 38 s on 16 vCPUs (Intel Xeon).", "Our DFT code, PBEsol+U search for the lowest filling of the orbitals, 2 runs (9 atoms, 2×2×2 k-mesh, spin-polarised, light settings): 14 to 56 s each on 4 vCPUs (Intel Xeon).", "Our DFT code, PBEsol+U relaxation (9 atoms, 3×3×3 k-mesh, spin-polarised, 9 steps): 2.8 min on 4 vCPUs (Intel Xeon).", "Our DFT code, PBEsol+U single point with band energies, 3 runs (9 atoms, 5×5×5 k-mesh, spin-polarised): from 36 s (bands at 27 k-points) to 49 s (bands at 80 k-points) on 16 vCPUs (Intel Xeon), summing to 2.1 min.", "Our DFT code, PBEsol+U DFPT permittivity and Born charges with their ground state (9 atoms, 3×3×3 k-mesh, 4×4×4 k-mesh for the field's response in a reduced basis, 288-point k-mesh for the sum of the electric susceptibility, spin-polarised): 2.9 min on 16 vCPUs (Intel Xeon).", "phonopy, phonon spectrum and thermal properties from given force constants (9 atoms): 3 s on 4 vCPUs (AMD EPYC).", "phonopy, phonon density of states from given force constants (9 atoms): 2 s on 4 vCPUs (AMD EPYC).", "Together these used 191 vCPU-hours."]}}